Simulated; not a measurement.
{"series": "The ions of MCl2(CO)4, in the gas", "what_changes": "the central atom, M", "about": "These values are gathered from the members' own records, and the series may have further members that aren't given here. A pair of members is compared in the methods that have both. The methods disagree on it if two put it in opposite orders, each by more than any stated margin, and it's otherwise too close to tell if one is within that margin. Signs are counted likewise. A percentage is null where the mean size is within the margin. Agreement between methods doesn't show that they're right.", "quantities": [{"quantity": "the vertical ionisation energy, in eV", "methods_and_checks": ["Single points in PySCF, in a triple-zeta basis with diffuse functions (quadruple zeta for CCSD(T)), on ωB97X-D3(BJ) structures, with a shared spin–orbit shift and, unless the value is vertical, zero-point energy. A member may never have been made. The check that follows covers only the members that are marked as within it. On 24 measured vertical ionisation energies of transition metals' compounds (d⁰ and d¹⁰ halides and oxides, metallocenes and two carbonyls), ωB97M-V is off by a mean of 0.22 eV (2.3%), which passes the limit of 5% that was set beforehand, as do its trends."], "members": [{"member": "FeCl2(CO)4", "ωB97M-V": 9.23, "PBE0-D3(BJ)": 8.97, "r²SCAN-D4": 8.86, "B2GP-PLYP-D3(BJ)": 9.09}, {"member": "RuCl2(CO)4", "ωB97M-V": 9.64, "PBE0-D3(BJ)": 9.43, "r²SCAN-D4": 9.3, "B2GP-PLYP-D3(BJ)": 9.48}], "agreement": {"margin": 0.05, "all methods": {"on_each_member's_sign": {"agree": 2, "disagree": 0}, "on_each_pair's_order": {"agree": 1, "disagree": 0}}, "PBE0-D3(BJ) against ωB97M-V": {"on_each_member's_sign": {"agree": 2, "disagree": 0}, "on_each_pair's_order": {"agree": 1, "disagree": 0}, "mean_difference": -0.235, "mean_absolute_difference_as_percent_of_the_mean_size": 2.5, "mean_absolute_difference_in_changes_between_members_as_percent_of_their_mean_size": 12.2}, "r²SCAN-D4 against ωB97M-V": {"on_each_member's_sign": {"agree": 2, "disagree": 0}, "on_each_pair's_order": {"agree": 1, "disagree": 0}, "mean_difference": -0.355, "mean_absolute_difference_as_percent_of_the_mean_size": 3.8, "mean_absolute_difference_in_changes_between_members_as_percent_of_their_mean_size": 7.3}, "B2GP-PLYP-D3(BJ) against ωB97M-V": {"on_each_member's_sign": {"agree": 2, "disagree": 0}, "on_each_pair's_order": {"agree": 1, "disagree": 0}, "mean_difference": -0.15, "mean_absolute_difference_as_percent_of_the_mean_size": 1.6, "mean_absolute_difference_in_changes_between_members_as_percent_of_their_mean_size": 4.9}}}, {"quantity": "the adiabatic ionisation energy, in eV", "methods_and_checks": ["Single points in PySCF, in a triple-zeta basis with diffuse functions (quadruple zeta for CCSD(T)), on ωB97X-D3(BJ) structures, with a shared spin–orbit shift and, unless the value is vertical, zero-point energy. A member may never have been made. Each ion has the lowest form that any start reached. Other isomers weren't searched for, and may lie lower. The check that follows covers only the members that are marked as within it. On 23 measured adiabatic ionisation energies of transition metals' compounds (small oxides, carbonyls, Cp compounds and three monofluorides), ωB97M-V is off by a mean of 0.22 eV (2.9%), which passes the limit of 5% that was set beforehand, as do its trends."], "members": [{"member": "FeCl2(CO)4", "ωB97M-V": 8.96, "PBE0-D3(BJ)": 8.83, "r²SCAN-D4": 8.89, "B2GP-PLYP-D3(BJ)": 9.03}, {"member": "RuCl2(CO)4", "ωB97M-V": 9.16, "PBE0-D3(BJ)": 9.09, "r²SCAN-D4": 9.12, "B2GP-PLYP-D3(BJ)": 9.25}], "agreement": {"margin": 0.05, "all methods": {"on_each_member's_sign": {"agree": 2, "disagree": 0}, "on_each_pair's_order": {"agree": 1, "disagree": 0}}, "PBE0-D3(BJ) against ωB97M-V": {"on_each_member's_sign": {"agree": 2, "disagree": 0}, "on_each_pair's_order": {"agree": 1, "disagree": 0}, "mean_difference": -0.1, "mean_absolute_difference_as_percent_of_the_mean_size": 1.1, "mean_absolute_difference_in_changes_between_members_as_percent_of_their_mean_size": 30.0}, "r²SCAN-D4 against ωB97M-V": {"on_each_member's_sign": {"agree": 2, "disagree": 0}, "on_each_pair's_order": {"agree": 1, "disagree": 0}, "mean_difference": -0.055, "mean_absolute_difference_as_percent_of_the_mean_size": 0.6, "mean_absolute_difference_in_changes_between_members_as_percent_of_their_mean_size": 15.0}, "B2GP-PLYP-D3(BJ) against ωB97M-V": {"on_each_member's_sign": {"agree": 2, "disagree": 0}, "on_each_pair's_order": {"agree": 1, "disagree": 0}, "mean_difference": 0.08, "mean_absolute_difference_as_percent_of_the_mean_size": 0.9, "mean_absolute_difference_in_changes_between_members_as_percent_of_their_mean_size": 10.0}}}, {"quantity": "the adiabatic electron affinity, in eV", "methods_and_checks": ["Single points in PySCF, in a triple-zeta basis with diffuse functions (quadruple zeta for CCSD(T)), on ωB97X-D3(BJ) structures, with a shared spin–orbit shift and, unless the value is vertical, zero-point energy. A member may never have been made. Each ion has the lowest form that any start reached. Other isomers weren't searched for, and may lie lower. The check that follows covers only the members that are marked as within it. On 36 measured adiabatic electron affinities of transition metals' compounds (mostly oxides and carbonyls, with only two halides), ωB97M-V is off by a mean of 0.20 eV (9.8%), which passes the limit of 12% that was set beforehand, as do its trends."], "members": [{"member": "FeCl2(CO)4", "note": "ωB97M-V lies 0.33 eV outside the other functionals' range for this value, so the main value is unsure. In smaller compounds of transition metals where it did so, CCSD(T) usually lay towards the others. ", "ωB97M-V": 2.04, "PBE0-D3(BJ)": 2.36, "r²SCAN-D4": 2.43, "B2GP-PLYP-D3(BJ)": 2.64}, {"member": "RuCl2(CO)4", "note": "RuCl2(CO)4⁻ has 1 stretched or broken Ru–C bond (3.52 Å). Without the long bond, its pieces are C3Cl2O3Ru (Hirshfeld charge -0.93) and CO (Hirshfeld charge -0.07). So this value isn't comparable with an intact ion's. The methods disagree on the form of RuCl2(CO)4⁻: another is lower in r²SCAN-D4, by up to 0.19 eV.", "ωB97M-V": 1.68, "PBE0-D3(BJ)": 1.74, "r²SCAN-D4": 1.83, "B2GP-PLYP-D3(BJ)": 1.81}], "agreement": {"margin": 0.05, "all methods": {"on_each_member's_sign": {"agree": 2, "disagree": 0}, "on_each_pair's_order": {"agree": 1, "disagree": 0}}, "PBE0-D3(BJ) against ωB97M-V": {"on_each_member's_sign": {"agree": 2, "disagree": 0}, "on_each_pair's_order": {"agree": 1, "disagree": 0}, "mean_difference": 0.19, "mean_absolute_difference_as_percent_of_the_mean_size": 10.2, "mean_absolute_difference_in_changes_between_members_as_percent_of_their_mean_size": 72.2}, "r²SCAN-D4 against ωB97M-V": {"on_each_member's_sign": {"agree": 2, "disagree": 0}, "on_each_pair's_order": {"agree": 1, "disagree": 0}, "mean_difference": 0.27, "mean_absolute_difference_as_percent_of_the_mean_size": 14.5, "mean_absolute_difference_in_changes_between_members_as_percent_of_their_mean_size": 66.7}, "B2GP-PLYP-D3(BJ) against ωB97M-V": {"on_each_member's_sign": {"agree": 2, "disagree": 0}, "on_each_pair's_order": {"agree": 1, "disagree": 0}, "mean_difference": 0.365, "mean_absolute_difference_as_percent_of_the_mean_size": 19.6, "mean_absolute_difference_in_changes_between_members_as_percent_of_their_mean_size": 130.6}}}, {"quantity": "the peak of the total cross section for ionisation by electrons, in Å²", "methods_and_checks": ["The binary-encounter-Bethe (BEB) model, on PySCF's Hartree–Fock orbitals with its threshold moved to DFT's ionisation energy, or on G₀W₀'s levels from ωB97X-D3(BJ). Both have core potentials beyond Ne. On 1 measured peak cross section of a transition metal's compound, BEB on Hartree–Fock's levels is off by 0.30 Å² (2.0%), but that is too few to judge."], "members": [{"member": "FeCl2(CO)4", "BEB on Hartree–Fock's levels": 19.3, "BEB on G₀W₀'s levels": 21.9}, {"member": "RuCl2(CO)4", "BEB on Hartree–Fock's levels": 20.3, "BEB on G₀W₀'s levels": 24.1}], "agreement": {"BEB on G₀W₀'s levels against BEB on Hartree–Fock's levels": {"on_each_member's_sign": {"agree": 2, "disagree": 0}, "on_each_pair's_order": {"agree": 1, "disagree": 0}, "mean_difference": 3.2, "mean_absolute_difference_as_percent_of_the_mean_size": 16.2, "mean_absolute_difference_in_changes_between_members_as_percent_of_their_mean_size": 120.0}}}, {"quantity": "the mean static electronic polarisability, in Å³", "methods_and_checks": ["ωB97M-V without its VV10 term, in PySCF, with all electrons in x2c-TZVPPall and diffuse functions. The polarisability is the electronic part alone, from the dipole in small static fields. The check that follows covers only the members that are marked as within it. On 16 measured polarisabilities (of hydrides, halides, three metallocenes and OsO4), ωB97M-V is off by a mean of 0.31 Å³ (3.6%), which passes the limit of 6% that was set beforehand, as do its trends."], "members": [{"member": "FeCl2(CO)4", "ωB97M-V": 16.5}, {"member": "RuCl2(CO)4", "ωB97M-V": 18.1}]}]}